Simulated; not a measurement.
{"property": "how strain changes a point defect's energies", "host": "bcc Nb", "formula": "Nb", "defect": "Hf on a site of Nb", "symbol": "Hf_Nb", "method": "Plane-wave PAW DFT, in a supercell of 128 sites with 6×6×6 k-points, Methfessel–Paxton smearing of 0.2 eV and the defect's own symmetry, at 0 K and without vibrations, dispersion or spin–orbit coupling. It started on that site and was rattled and relaxed, and no other site was searched. PBEsol relaxed the atoms to 0.005 eV/Å without strain, and to 0.01 at each strain of the series. r²SCAN and RPBE each moved the atoms again, without strain. Each method has its own lattice and elastic constants, and its cutoff's middle is 390 eV in PBEsol, 450 eV in r²SCAN and 390 eV in RPBE. Each relaxed cell was searched for lower electronic states of that symmetry. A strained one starts from the unstrained structure and magnetic order, so another form may come lower under strain. Dipoles come from the stress less the perfect supercell's, averaged over the defect's own symmetry.", "known_error": "On about 4×4×4 k-points the main method (PBEsol, or RPBE in Fe, Co and Ni) missed 63 measured volumes of solutes and vacancies in elemental metals by just over 25% of their mean size on average, with every clear sign right, which narrowly fails a mark that was set beforehand. It was worst in iron and for both vacancies that were checked, whose contractions came out about twice the measured ones. No compound was checked. The series' departures from straight lines depend on the k-mesh, and are unsure.", "definitions": "Strain and stress are positive in tension. The conventional cell's a lies along x and its b in the plane of x and y, and tensors are listed as xx, yy, zz, yz, xz and xy. The elastic dipole is minus the formation energy's slope in the strain, with the atoms' chemical potentials fixed. The relaxation volume is that energy's slope in the pressure, where 1 Å³ is 6.24 meV/GPa. It's the crystal's change of volume at a fixed number of sites. An atom's listed neighbours are only its nearest, and may leave out bonds that are over about a tenth longer. Under biaxial strain the crystal is a film on the named plane with a free face, and under uniaxial stress a bar along the named direction with free sides, both by linear elasticity.", "notes": ["PBEsol's C44 for niobium is about half the measured one.", "In PBEsol the program doubted the state or energy of the defect (unfinished search for lower states).", "The series has no value for the defect at a biaxial strain of -2%, a biaxial strain of -1%, a biaxial strain of +1% and a biaxial strain of +2%, since its run didn't finish."], "host_crystal": {"space_group": "Im-3m", "a_b_c_Å": {"PBEsol": [3.271, 3.271, 3.271], "r²SCAN": [3.303, 3.303, 3.303], "RPBE": [3.329, 3.329, 3.329]}, "volume_per_atom_Å3": {"PBEsol": 17.51, "r²SCAN": 18.02, "RPBE": 18.45}, "bulk_modulus_GPa": {"PBEsol": 182, "r²SCAN": 175, "RPBE": 163}, "elastic_constants_in_PBEsol_GPa": {"C11": 265, "C12": 141, "C44": 15}}, "structure_in_PBEsol": {"point_group_within_0.04_Å": "m-3m", "in_words": "One Hf has 8 Nb at 2.89 Å, and lies on a site of Nb, which in the perfect crystal has 8 neighbours at a mean 2.83 Å.", "nearest_atoms_Å": ["Hf 0.00 0.00 0.00", "Nb 1.67 1.67 -1.67", "Nb -1.67 -1.67 1.67", "Nb -1.67 -1.67 -1.67", "Nb -1.67 1.67 -1.67", "Nb 1.67 1.67 1.67", "Nb 1.67 -1.67 -1.67", "Nb 1.67 -1.67 1.67", "Nb -1.67 1.67 1.67"]}, "elastic_dipole_eV": {"PBEsol": [3.9, 3.9, 3.9, 0.0, 0.0, 0.0], "r²SCAN": [4.1, 4.1, 4.1, 0.0, 0.0, 0.0], "RPBE": [4.2, 4.2, 4.2, 0.0, 0.0, 0.0]}, "relaxation_volume_Å3": {"PBEsol": 3.4, "r²SCAN": 3.7, "RPBE": 4.1}, "slopes_of_the_formation_energy": {"meV_per_%_of_biaxial_strain": {"(1 1 0)": {"PBEsol": -19, "r²SCAN": -19, "RPBE": -22}}, "meV_per_%_of_strain_under_uniaxial_stress": {"[1 0 0]": {"PBEsol": -12, "r²SCAN": -12, "RPBE": -12}}}, "agreement_of_the_methods": "Each of the defect's volumes and slopes has 3 methods. Of the 3 that aren't close to zero, they agree on every sign, and their range is a median 13% of the largest size.", "series_in_PBEsol": {"hydrostatic_pressure": {"volume_change_%": [-1.5, 0.0, 1.5], "pressure_GPa": [2.82, 0.0, -2.65], "defect": {"change_in_formation_energy_meV": [59, 0, -59], "mean_distance_from_Hf_to_its_8_nearest_Nb_Å": [2.877, 2.894, 2.911]}}, "biaxial_strain_on_(1 1 0)": {"strain_%": [-2.0, -1.0, 0.0, 1.0, 2.0], "stress_GPa": [-2.98, -1.47, 0.0, 1.09, 1.8], "volume_change_per_unit_strain": 0.49, "defect": {"change_in_formation_energy_meV": [null, null, 0, null, null], "mean_distance_from_Hf_to_its_8_nearest_Nb_Å": [null, null, 2.894, null, null]}}, "uniaxial_stress_along_[1 0 0]": {"strain_%": [-1.0, 0.0, 1.0], "stress_GPa": [-1.64, 0.0, 1.69], "volume_change_per_unit_strain": 0.3, "defect": {"change_in_formation_energy_meV": [12, 0, -12], "mean_distance_from_Hf_to_its_8_nearest_Nb_Å": [2.89, 2.894, 2.898]}}}, "run_times": ["PBEsol relaxation, in the DFT code (128 atoms): 174 s on 32 vCPUs (AMD EPYC).", "PBEsol relaxation and search for lower states of the perfect supercell, in the DFT code (128 atoms): 96 s on 32 vCPUs (AMD EPYC).", "PBEsol relaxation and search for lower states, in the DFT code, in which at least one calculation stopped for want of memory, 2 runs (128 atoms): 445 to 1,482 s each on 32 vCPUs (AMD EPYC).", "PBEsol relaxations and searches for lower states under strain of the perfect supercell, in the DFT code, 3 runs (128 atoms): 195 to 1,196 s each on 32 vCPUs (AMD EPYC).", "PBEsol relaxations and searches for lower states under strain, in the DFT code, in which at least one calculation stopped for want of memory, 6 runs (128 atoms): 453 to 3,364 s each on 32 vCPUs (AMD EPYC, AMD EPYC 9755, Intel Xeon).", "r²SCAN relaxation and search for lower states of the perfect supercell, in the DFT code (128 atoms): 121 s on 32 vCPUs (AMD EPYC).", "r²SCAN relaxation and search for lower states, in the DFT code (128 atoms): 883 s on 32 vCPUs (AMD EPYC 9755).", "RPBE relaxation and search for lower states of the perfect supercell, in the DFT code (128 atoms): 129 s on 32 vCPUs (AMD EPYC).", "RPBE relaxation and search for lower states, in the DFT code (128 atoms): 446 s on 32 vCPUs (AMD EPYC 9755)."]}